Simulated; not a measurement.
{"formula": "P2Se5", "space_group": "P2_1/c", "property": "relaxed structure and ground state", "method": {"name": "r²SCANh", "program": "dft", "in_general": "The crystal is relaxed with density functional theory in a plane-wave PAW code, using r²SCANh, a hybrid of r²SCAN with a tenth of exact exchange, with spin. DFT starts from a learned potential's guess (PET-MAD or PET-OMat) where that lies near the starting structure, and from the starting structure too where the guess goes far. A few collinear magnetic orders are tried wherever a moment survives, and the relaxation keeps the starting symmetry unless such an order lowers it. All this is at 0 K, for perfectly ordered crystals, without zero-point energy, spin–orbit coupling, a Hubbard U or long-range dispersion forces. Here r²SCAN relaxes each crystal first and searches its magnetic orders. r²SCANh then relaxes it again on a coarser k-mesh, and its energy is corrected to the usual mesh by the change that r²SCAN shows between the two. That leaves an error of about 2 meV per atom in an insulator, and up to 20 in a metal. Where both functionals give a crystal no moments and a gap of over 0.15 eV, and r²SCAN shows that the coarser mesh displaces its structure, that is corrected in the same way."}, "structure": {"cell": {"a": 7.072, "b": 21.255, "c": 6.007, "beta": 114.28}, "sites": [["P", "4e", 0.2168, 0.0494, 0.2985], ["P", "4e", 0.2235, 0.1657, 0.68], ["Se", "4e", 0.0571, 0.6889, 0.1617], ["Se", "4e", 0.0664, 0.6043, 0.4308], ["Se", "4e", 0.2235, 0.0596, 0.6745], ["Se", "4e", 0.5003, 0.6881, 0.8986], ["Se", "4e", 0.5014, 0.6039, 0.1657]], "relaxed_in": "r²SCANh", "starting_structure": "a measured one from the Crystallography Open Database", "before_relaxation": {"space_group": "P2_1/c", "cell": {"a": 6.944, "b": 20.42, "c": 5.836, "beta": 114.15}, "sites": [["P", "4e", 0.2165, 0.0462, 0.2966], ["P", "4e", 0.2263, 0.1668, 0.6957], ["Se", "4e", 0.0584, 0.6918, 0.1571], ["Se", "4e", 0.0705, 0.6048, 0.4359], ["Se", "4e", 0.2267, 0.0569, 0.6822], ["Se", "4e", 0.495, 0.6908, 0.8925], ["Se", "4e", 0.4959, 0.6034, 0.1653]]}}, "values": {"volume_Å3_per_atom": 29.4, "density_g_per_cm3": 3.69, "formation_energy_eV_per_atom": -0.05, "band_gap_eV": 2.19, "least_direct_gap_eV": 2.19, "magnetic_order": "none"}, "measured": ["Measured at 295 K: a = 6.944 Å, b = 20.420 Å, c = 5.836 Å and β = 114.15° (Blachnik et al., Acta Crystallographica C, 1994; COD 2009739). The relaxed volume is 9.0% larger. In the measured cell, the relaxed fractional coordinates put every atom within 0.09 Å of its measured place."], "notes_on_the_results": {"notes": ["Relaxed P₂Se₅: space group P2_1/c, 28 atoms in the primitive cell, 29.40 Å³ per atom, 3.69 g/cm³", "Neighbours: P1 and P2 have 3 Se at 2.24 to 2.26 Å. Se1, Se2, Se4 and Se5 have 1 P at 2.24 to 2.25 Å and 1 Se at 2.40 Å (P–Se–Se 102 to 103°). Se3 has 2 P at 2.25 and 2.26 Å (96° apart).", "The strongest bonds, judged by their lengths, form separate P₂Se₅ groups, and the shortest contact between those is Se–Se at 3.62 Å.", "Formation energy: −0.050 eV per atom, from black P (space group Cmce; measured enthalpies usually start from red P or else from white P, which lies higher) and trigonal Se (space group P3_121).", "Magnetism: no moments.", "r²SCAN had relaxed the crystal to 29.14 Å³ per atom.", "Band gap (r²SCANh): 2.19 eV, direct, at a point near k = (0.06, 0.06, −0.44). On this structure r²SCAN's gap is 1.59 eV, and direct. Here k is in the reciprocal axes of the conventional cell."]}, "run_times": {"this_calculation": ["r²SCAN single point, 2 runs (28 atoms): 28 s (12 k-points, spin-polarised) and 40 s (48 k-points) on 16 vCPUs.", "r²SCAN single point (28 atoms, 10 k-points): 12 s on 4 vCPUs (AMD EPYC).", "r²SCAN relaxation, 2 runs (28 atoms): 33 s (12 k-points, 10 steps) and 67 s (54 k-points, 2 steps) on 16 vCPUs (AMD EPYC).", "r²SCANh relaxation (28 atoms, 10 k-points, 6 steps): 2.1 min on 32 vCPUs (AMD EPYC).", "r²SCAN single point with band energies, 5 runs (28 atoms, 12 k-points): from 10 s (bands at 17 k-points) to 35 s (bands at 49 k-points) on 16 vCPUs, summing to 92 s.", "r²SCANh single point with band energies (28 atoms, 12 k-points, bands at 5 k-points): 50 s on 32 vCPUs (AMD EPYC).", "Together these used 2.7 vCPU-hours."]}}